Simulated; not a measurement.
{"material": "P6/mmm YSi₂(10-11) on Pm-3n Nb₃Ge(100)", "family": "joints between two conductors", "design": {"substrate": "Nb3Ge", "film": "YSi2 P6/mmm", "fit": 1}, "method": "One abrupt interface between two stoichiometric slabs in vacuum, at 0 K, with the film strained to the substrate. Indices are on the axes of each space group's standard setting. Each crystal was relaxed beforehand in r²SCAN+rVV10 in VASP. The learned potential PET-MAD ranked its faces and endings, and with D3 chose the arrangement, and but for magnetic metals and some other magnets set the film's thinning and inner displacements and each slab's far face, which DFT holds as they are. r²SCAN+rVV10 in our DFT code (PAW, 480 eV, dipole correction) relaxed up to 6 Å on each side of the interface, and the same atoms of each slab alone, for up to three pairs of endings. The values are those of the pair with the highest work of separation less the cost of its two cuts, which is the potential's less what the bare slabs gain in DFT.", "check_against_measurements": {"summary": "The works were compared with published values for 30 pairs. The 6 pairs of solid elements, whose values rest on estimated surface energies, were 0.27 J/m² off (root mean square), but the 24 of a metal on a carbide, nitride or boride, mostly measured as liquid drops and then raised by 28% (the median by which the solid metals' calculated surface energies exceed their liquids' measured surface tensions), were 1.3 J/m² too high on average, and their differences hardly beat predicting none (1.15 against 1.26 J/m²). The work functions of 41 faces, nearly all of elements, were 0.31 eV off, and 0.11 eV too low on average. Works between other compounds, and the distance, are unchecked. About a fifth of the library was added after this comparison: most of its magnets, ordered alloys and semimetals, every crystal of over 24 atoms, and those with Pr, Nd or a noble gas.", "properties": {"work of separation": {"bar": "missed, with an error in a change of 1.18 J/m², against a bar of 0.45 and 1.44 for predicting no change", "least_change_taken_as_resolved": "1.45 J/m²"}, "contact potential": {"bar": "missed, with an error in a change of 0.41 eV, against a bar of 0.30 and 0.82 for predicting no change", "least_change_taken_as_resolved": "0.45 eV"}}}, "warnings": ["Nothing tests how far the two crystals would react in time, or whether this interface could be grown. Other faces, endings or oxygen contents can give very different values."], "caution": "Some of these results are doubtful; see the notes after them.", "substrate": {"formula": "Nb3Ge", "space_group": "Pm-3n", "lattice_lengths_A": [5.134, 5.134, 5.134], "face": "(100)", "cells_in_the_ending": 1, "outer_planes_before_relaxing": "Nb, Nb₂Ge at 1.3 Å, Nb at 2.6 Å", "on_the_relaxed_bare_face": "each element's outermost atom lies at a depth of 0.0 Å for Nb and 1.2 Å for Ge", "bare_work_function_eV": 3.69}, "film": {"formula": "YSi2", "space_group": "P6/mmm", "lattice_lengths_A": [4.067, 4.067, 3.975], "face": "(10-11)", "cells_in_the_ending": 1, "outer_planes_before_relaxing": "Si, Y at 0.4 Å, Si at 0.9 Å, Si at 2.6 Å", "on_the_relaxed_bare_face": "each element's outermost atom lies at a depth of 0.0 Å for Si and 0.7 Å for Y", "note": "The lattice lengths are the unstrained crystal's, and the bare levels the strained film's.", "bare_work_function_eV": 4.12}, "fit": "5 cells of YSi₂(10-11) on 4 of Nb₃Ge(100), with [10-1-2] along [010], in 105.4 Å² and 155 atoms; the film is strained by +1.0% and −3.3% in the plane and +0.9% along its normal", "values": {"work_of_separation_J_per_m2": 2.99, "shortest_distance_across_A": 2.42, "contact_potential_eV": 0.43}, "standard_errors": {}, "definitions": {"work_of_separation_J_per_m2": "The energy to part the interface into two relaxed slabs, with the film still strained.", "shortest_distance_across_A": "The shortest distance between an atom of the substrate and one of the film.", "contact_potential_eV": "The film's work function less the substrate's, on the bare faces that join."}, "search": ["the learned potential PET-MAD, with D3's dispersion, relaxed 32 placings of 2 pairs of endings, and has a work of separation of 3.19 J/m² for this one", "Nb₃Ge ends, before relaxing and in one cell of its face, in Nb, Nb₂Ge at 1.3 Å, Nb at 2.6 Å", "YSi₂ ends, before relaxing and in one cell of its face, in Si, Y at 0.4 Å, Si at 0.9 Å, Si at 2.6 Å"], "other_endings": ["in the same DFT with Nb₃Ge ending in Nb₂Ge, Nb at 1.3 Å, Nb₂Ge at 2.6 Å, which ranks 0.27 J/m² behind: contact potential +0.09 eV and work of separation 2.72 J/m², with a bare work function of 4.03 eV for Nb₃Ge and Si–Nb nearest across (its joined cell's furthest atom, of Si, moved 0.61 Å)"], "bonding": "shortest distance across 2.42 Å (Si–Nb, the film's atom first); contacts within 1.17 times their covalent radii and 0.7 Å of both atoms' shortest: Si–Nb 20.9 per nm² at 2.42–3.02 Å, Y–Ge 2.8 per nm² at 3.11–3.59 Å", "structure": {"cell_A": [[-10.267, 0.0, 0.0], [-5.134, -10.267, 0.0], [0.0, 0.0, 38.4]], "symbols": "Nb Nb Ge Nb Nb Nb Ge Nb Nb Nb Ge Nb Nb Nb Ge Nb Nb Nb Ge Nb Nb Nb Ge Nb Nb Nb Ge Nb Nb Nb Ge Nb Nb Nb Ge Nb Nb Nb Ge Nb Nb Nb Ge Nb Nb Nb Ge Nb Nb Nb Ge Nb Nb Nb Ge Nb Nb Nb Ge Nb Nb Nb Ge Nb Nb Nb Ge Nb Nb Nb Ge Nb Nb Nb Ge Nb Nb Nb Ge Nb Si Y Si Si Y Si Si Y Si Si Y Si Si Y Si Si Y Si Si Y Si Si Y Si Si Y Si Si Y Si Si Y Si Si Y Si Si Y Si Si Y Si Si Y Si Si Y Si Si Y Si Si Y Si Si Y Si Si Y Si Si Y Si Si Y Si Si Y Si Si Y Si Si Y Si", "substrate_atoms": 80, "positions_from_the_learned_potential_A": [[-9.03, -5.14, 6.92], [-6.36, -5.13, 6.93], [-7.7, -2.56, 6.91], [-10.26, -2.57, 7.9], [-7.7, -3.85, 9.34], [-7.7, -1.28, 9.34], [-10.27, -5.14, 9.41], [-10.27, -2.57, 10.59], [-8.98, -5.13, 11.9], [-6.42, -5.13, 11.9], [-7.7, -2.57, 11.9], [-10.26, -2.56, 13.18], [-7.69, -3.84, 14.48], [-7.68, -1.29, 14.51], [-10.28, -5.13, 14.41], [-10.27, -2.57, 15.75], [-8.98, -5.11, 16.93], [-6.42, -5.17, 17.02], [-7.69, -2.6, 17.04], [-10.24, -2.43, 18.32], [-3.9, -5.14, 6.92], [-11.5, -5.13, 6.93], [-2.56, -2.56, 6.91], [-5.13, -2.57, 7.9], [-2.57, -3.85, 9.34], [-2.57, -1.28, 9.34], [-5.13, -5.14, 9.41], [-5.13, -2.57, 10.59], [-3.85, -5.13, 11.9], [-11.55, -5.13, 11.9], [-2.57, -2.57, 11.9], [-5.14, -2.56, 13.19], [-2.59, -3.84, 14.47], [-2.58, -1.28, 14.48], [-5.13, -5.13, 14.45], [-5.13, -2.55, 15.79], [-3.89, -5.19, 17.04], [-11.55, -5.1, 16.95], [-2.54, -2.53, 17.0], [-4.96, -2.87, 18.34], [-3.9, -0.0, 6.92], [-6.36, -10.26, 6.93], [-7.7, -7.69, 6.91], [-10.26, -7.7, 7.9], [-7.7, -8.99, 9.34], [-7.7, -6.41, 9.34], [-5.13, -0.0, 9.41], [-10.27, -7.7, 10.59], [-3.85, 0.0, 11.9], [-1.28, 0.0, 11.9], [-7.7, -7.7, 11.9], [-10.27, -7.71, 13.16], [-7.72, -8.98, 14.46], [-7.69, -6.42, 14.46], [-5.13, -0.02, 14.47], [-10.3, -7.72, 15.69], [-9.01, -10.24, 17.04], [-6.44, -10.24, 16.97], [-7.71, -7.69, 16.98], [-10.43, -7.52, 18.18], [-9.03, -0.0, 6.92], [-11.5, -10.26, 6.93], [-12.83, -7.69, 6.91], [-5.13, -7.7, 7.9], [-12.83, -8.99, 9.34], [-12.83, -6.41, 9.34], [-10.27, -0.0, 9.41], [-5.13, -7.7, 10.59], [-8.98, 0.0, 11.9], [-6.42, 0.0, 11.9], [-12.83, -7.7, 11.9], [-5.13, -7.7, 13.17], [-12.82, -9.0, 14.47], [-12.85, -6.42, 14.46], [-10.26, -0.0, 14.44], [-5.11, -7.72, 15.75], [-8.97, -0.03, 17.01], [-6.36, -0.09, 17.29], [-12.86, -7.74, 17.0], [-5.01, -7.69, 18.33], [-1.19, -1.26, 31.49], [-14.47, -9.47, 30.77], [-7.16, -9.48, 30.65], [-8.5, -1.26, 28.68], [-1.22, -1.26, 28.28], [-14.42, -9.47, 27.85], [-5.68, -9.47, 26.09], [-8.62, -1.26, 25.65], [-1.3, -1.26, 25.22], [-2.76, -1.06, 23.36], [-5.67, -9.46, 22.96], [-8.55, -1.34, 22.63], [-9.98, -1.43, 20.85], [-7.79, -3.46, 20.25], [-5.34, -10.08, 19.26], [-11.46, -9.48, 31.49], [-9.34, -7.42, 30.77], [-12.3, -7.42, 30.65], [-8.5, -9.47, 28.68], [-11.48, -9.47, 28.28], [-9.28, -7.42, 27.85], [-10.81, -7.42, 26.09], [-8.62, -9.47, 25.65], [-11.56, -9.47, 25.22], [-12.99, -9.5, 23.37], [-10.82, -7.42, 23.26], [-8.8, -9.37, 22.14], [-9.77, -9.56, 19.53], [-2.69, -1.3, 20.28], [-10.56, -7.39, 20.6], [-6.32, -7.42, 31.49], [-4.2, -5.37, 30.77], [-7.16, -5.37, 30.65], [-13.63, -7.42, 28.68], [-6.35, -7.42, 28.28], [-4.15, -5.37, 27.85], [-5.68, -5.36, 26.09], [-13.76, -7.42, 25.65], [-6.43, -7.42, 25.22], [-7.9, -7.41, 23.34], [-5.67, -5.36, 22.97], [-13.77, -7.41, 22.63], [-4.94, -7.38, 20.83], [-12.87, -9.29, 20.33], [-5.45, -5.29, 19.42], [-11.46, -5.37, 31.49], [-9.34, -3.31, 30.77], [-2.03, -3.32, 30.65], [-8.5, -5.37, 28.68], [-11.48, -5.36, 28.28], [-9.28, -3.31, 27.85], [-10.81, -3.31, 26.09], [-8.62, -5.36, 25.65], [-11.56, -5.36, 25.22], [-2.74, -5.33, 23.4], [-10.78, -3.29, 23.22], [-8.87, -5.44, 22.19], [-10.0, -5.18, 19.26], [-7.72, -7.24, 20.06], [-11.01, -3.48, 20.49], [-6.32, -3.32, 31.49], [-4.2, -1.26, 30.77], [-7.16, -1.26, 30.65], [-3.37, -3.31, 28.68], [-6.35, -3.31, 28.28], [-4.15, -1.26, 27.85], [-5.68, -1.26, 26.09], [-3.49, -3.31, 25.65], [-6.43, -3.31, 25.22], [-7.89, -3.49, 23.36], [-5.65, -1.26, 23.05], [-3.45, -3.22, 22.64], [-4.89, -3.3, 20.84], [-12.9, -5.54, 20.34], [-5.92, -1.19, 20.0]], "relaxed_positions_A": [[-9.03, -5.14, 6.92], [-6.36, -5.13, 6.93], [-7.7, -2.56, 6.91], [-10.26, -2.57, 7.9], [-7.7, -3.85, 9.34], [-7.7, -1.28, 9.34], [-10.27, -5.14, 9.41], [-10.27, -2.57, 10.59], [-8.98, -5.13, 11.9], [-6.42, -5.13, 11.9], [-7.7, -2.57, 11.9], [-10.26, -2.55, 13.17], [-7.7, -3.85, 14.46], [-7.67, -1.31, 14.49], [-10.27, -5.14, 14.43], [-10.27, -2.57, 15.79], [-8.99, -5.14, 16.94], [-6.39, -5.17, 17.06], [-7.67, -2.62, 17.02], [-10.1, -2.34, 18.4], [-3.9, -5.14, 6.92], [-11.5, -5.13, 6.93], [-2.56, -2.56, 6.91], [-5.13, -2.57, 7.9], [-2.57, -3.85, 9.34], [-2.57, -1.28, 9.34], [-5.13, -5.14, 9.41], [-5.13, -2.57, 10.59], [-3.85, -5.13, 11.9], [-11.55, -5.13, 11.9], [-2.57, -2.57, 11.9], [-5.13, -2.58, 13.19], [-2.6, -3.84, 14.46], [-2.54, -1.29, 14.48], [-5.13, -5.13, 14.48], [-5.11, -2.54, 15.84], [-3.86, -5.19, 17.03], [-11.53, -5.09, 16.95], [-2.49, -2.52, 17.03], [-4.84, -2.95, 18.41], [-3.9, -0.0, 6.92], [-6.36, -10.26, 6.93], [-7.7, -7.69, 6.91], [-10.26, -7.7, 7.9], [-7.7, -8.99, 9.34], [-7.7, -6.41, 9.34], [-5.13, -0.0, 9.41], [-10.27, -7.7, 10.59], [-3.85, 0.0, 11.9], [-1.28, 0.0, 11.9], [-7.7, -7.7, 11.9], [-10.26, -7.7, 13.16], [-7.74, -8.98, 14.45], [-7.68, -6.43, 14.46], [-5.14, -0.01, 14.47], [-10.3, -7.73, 15.77], [-9.01, -10.26, 17.01], [-6.4, -10.21, 16.97], [-7.71, -7.68, 16.93], [-10.62, -7.48, 18.31], [-9.03, -0.0, 6.92], [-11.5, -10.26, 6.93], [-12.83, -7.69, 6.91], [-5.13, -7.7, 7.9], [-12.83, -8.99, 9.34], [-12.83, -6.41, 9.34], [-10.27, -0.0, 9.41], [-5.13, -7.7, 10.59], [-8.98, 0.0, 11.9], [-6.42, 0.0, 11.9], [-12.83, -7.7, 11.9], [-5.14, -7.71, 13.17], [-12.85, -9.0, 14.42], [-12.81, -6.41, 14.44], [-10.26, -0.01, 14.45], [-5.12, -7.72, 15.79], [-8.95, -0.05, 16.97], [-6.33, -0.1, 17.22], [-12.87, -7.76, 16.9], [-4.89, -7.71, 18.4], [-1.24, -1.26, 31.59], [-14.52, -9.47, 30.87], [-7.22, -9.47, 30.75], [-8.55, -1.26, 28.78], [-1.27, -1.25, 28.37], [-14.47, -9.47, 27.95], [-5.73, -9.47, 26.18], [-8.68, -1.25, 25.75], [-1.35, -1.25, 25.31], [-2.83, -0.99, 23.46], [-5.7, -9.43, 23.1], [-8.58, -1.39, 22.75], [-10.0, -1.38, 20.93], [-7.78, -3.47, 20.37], [-5.25, -10.08, 19.25], [-11.51, -9.47, 31.59], [-9.39, -7.42, 30.87], [-12.35, -7.42, 30.75], [-8.55, -9.47, 28.78], [-11.54, -9.47, 28.37], [-9.34, -7.42, 27.95], [-10.87, -7.41, 26.18], [-8.68, -9.47, 25.75], [-11.62, -9.47, 25.31], [-13.05, -9.52, 23.47], [-10.89, -7.41, 23.37], [-8.88, -9.3, 22.12], [-9.78, -9.56, 19.45], [-2.68, -1.25, 20.38], [-10.5, -7.37, 20.73], [-6.38, -7.42, 31.59], [-4.26, -5.36, 30.87], [-7.22, -5.37, 30.75], [-13.69, -7.42, 28.78], [-6.4, -7.41, 28.37], [-4.2, -5.36, 27.95], [-5.73, -5.36, 26.18], [-13.81, -7.41, 25.75], [-6.48, -7.41, 25.31], [-7.92, -7.38, 23.4], [-5.7, -5.35, 23.03], [-13.77, -7.41, 22.7], [-4.92, -7.38, 20.89], [-12.88, -9.42, 20.49], [-5.49, -5.31, 19.53], [-11.51, -5.37, 31.59], [-9.39, -3.31, 30.87], [-2.08, -3.31, 30.75], [-8.55, -5.36, 28.78], [-11.54, -5.36, 28.37], [-9.34, -3.31, 27.95], [-10.87, -3.31, 26.18], [-8.68, -5.36, 25.75], [-11.62, -5.36, 25.31], [-2.8, -5.29, 23.49], [-10.85, -3.26, 23.28], [-9.0, -5.51, 22.13], [-9.97, -5.16, 19.29], [-7.7, -7.27, 20.01], [-10.97, -3.47, 20.52], [-6.38, -3.31, 31.59], [-4.26, -1.26, 30.87], [-7.22, -1.26, 30.75], [-3.42, -3.31, 28.78], [-6.4, -3.31, 28.37], [-4.2, -1.26, 27.95], [-5.73, -1.25, 26.18], [-3.54, -3.31, 25.75], [-6.48, -3.31, 25.31], [-7.94, -3.56, 23.46], [-5.7, -1.27, 23.14], [-3.48, -3.16, 22.75], [-4.88, -3.31, 20.91], [-12.92, -5.48, 20.51], [-5.87, -1.24, 19.97]], "largest_force_eV_per_A": 0.066}, "notes_on_the_results": {"warnings": ["The joined cell has rearranged, moving an atom of Si in YSi₂ by 1.6 Å, and another search could end elsewhere.", "The crystals have begun to react or mix, and the values include that. These atoms have lost at least half of their shortest bonds to their own crystal, and are bonded to the other: 1 Si of YSi₂ (from Si to Nb)."]}, "run_times": ["structure search with the learned potential PET-MAD and D3 (155 atoms): 262 s on 16 vCPUs (Intel Xeon).", "r²SCAN+rVV10 relaxation of a slab in our DFT code, 5 runs (75 to 155 atoms): 82 to 405 s each on 16 vCPUs (Intel Xeon).", "r²SCAN+rVV10 single point of a slab in our DFT code, 2 runs (155 atoms): 150 to 242 s each on 60 vCPUs (AMD EPYC).", "r²SCAN+rVV10 single point of a slab in our DFT code, 3 runs (75 to 80 atoms): 56 to 117 s each on 16 vCPUs (AMD EPYC, Intel Xeon)."]}